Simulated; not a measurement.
{"formula": "CuCrHfS4", "space_group": "Cm", "property": "Bader charges", "method": {"name": "r²SCAN, with Bader's analysis of the density", "program": "our DFT code", "known_error": "In our tests on over 100 crystals, our DFT code's and VASP's mean charges of an element differed by 0.01 e in the median, and by about 0.3 e at most, in perchlorates, where our DFT code's match a calculation with all the electrons."}, "notes": ["Sites are numbered by element in the order of the structure's list, and are given only where an element's atoms differ by 0.05 e or more.", "A Bader charge is not an oxidation state: in a salt it's usually smaller, and in an alloy it also counts how the atoms share the space.", "Our own script averages the atoms' charges, and gives any maximum of the density on a bond between two like atoms of a non-metal or metalloid to those atoms.", "The values leave out spin–orbit coupling.", "The remaining notes are on the crystal's structure and ground state.", "r²SCAN can choose the wrong magnetic order, or give one to a crystal that really has none."], "caution": "The crystal's structure or ground state is in some doubt; see the notes after the results.", "structure": {"cell": {"a": 12.552, "b": 3.58, "c": 6.156, "beta": 98.79}, "sites": [["Cu", "2a", 0, 0, 0], ["Cr", "2a", 0.2176, 0, 0.0652], ["Hf", "2a", 0.712, 0, 0.5598], ["S", "2a", 0.0974, 0, 0.7065], ["S", "2a", 0.3253, 0, 0.4252], ["S", "2a", 0.5968, 0, 0.1838], ["S", "2a", 0.8229, 0, 0.9456]], "relaxed_in": "r²SCAN", "starting_structure": "a calculated one from the Alexandria database"}, "values": {"mean_charges_e": {"Cu": 0.59, "Cr": 1.38, "Hf": 2.24, "S": -1.05}, "charges_of_unlike_sites_e": {"S1": -1.09, "S2": -1.07, "S3": -1.04, "S4": -1.01}, "mean_basin_volumes_Å3": {"Cu": 14.2, "Cr": 9.8, "Hf": 12.0, "S": 25.2}}, "ground_state": {"method": "r²SCAN", "program": "our DFT code", "energy_above_hull_meV_per_atom": 53, "magnetic_order": "antiferromagnetic"}, "notes_on_the_results": {"notes": ["The remaining notes are on the crystal's structure and ground state.", "The crystal lies 53 meV per atom above another structure of this formula, one from the Materials Project in space group Imma.", "Without a U, the gap in r²SCAN of a compound with moments on an open d shell can be several times too narrow."]}, "run_times": {"this_property": ["Our DFT code, r²SCAN single point with Bader charges (14 atoms, 135 k-points, spin-polarised): 30 s on 16 vCPUs (AMD EPYC)."]}}